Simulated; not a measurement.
{"formula": "NiRh6Ga5", "space_group": "Immm", "property": "electric field gradients and quadrupole couplings", "method": {"name": "r²SCAN", "program": "dft", "known_error": "In our tests on 74 crystals, none a known magnet or with a U, 83 quadrupole couplings lay typically 10% from the measured ones, but small ones can be far off, and in four salts with nearly degenerate d orbitals Fe's Mössbauer splittings were mostly 1.6 to 3 times too large."}, "notes": ["The gradients are those of the magnetic state, whose order, uneven filling of the orbitals or slight distortion can give a site a gradient or an asymmetry that the structure's symmetry forbids. An NQR line leaves out the hyperfine field of that order, which would split it.", "The remaining notes are on the crystal's structure and ground state.", "r²SCAN can give a metal moments that are too large, or that the real one lacks, and can choose the wrong order."], "caution": "Some of these results are doubtful; see the notes after them.", "structure": {"cell": {"a": 4.226, "b": 5.974, "c": 12.667}, "sites": [["Ni", "2a", 0, 0, 0], ["Rh", "4h", 0, 0.2465, 0.5], ["Rh", "8l", 0, 0.2526, 0.1682], ["Ga", "2d", 0.5, 0, 0.5], ["Ga", "4i", 0, 0, 0.3323], ["Ga", "4j", 0.5, 0, 0.1609]], "relaxed_in": "r²SCAN", "starting_structure": "a calculated one from the Alexandria database"}, "values": {"sites": null}, "ground_state": {"method": "r²SCAN", "program": "dft", "energy_above_hull_meV_per_atom": 0, "magnetic_order": "antiferromagnetic"}, "notes_on_the_results": {"notes": ["The gradients are for atoms at rest. Vzz is the tensor's principal value of largest size, in 10²¹ V/m², and η its asymmetry. C_Q is the size of eQVzz/h, for ⁶⁹Ga, which has spin 3/2 and Q = +171 mb (Stone, IAEA, INDC(NDS)-0833, 2021). A site's number counts its element's sites in the structure's order. None is given as a value, since a gradient at Ga didn't settle.", "At Ga1, Vzz = −2.05 along b and η = 0.85, so ⁶⁹Ga has C_Q = 8.46 MHz and its NQR line at 4.71 MHz. A coarser mesh of k-points changes it by 10%.", "The gradient at Ga2 didn't settle, since its Vzz of about −0.04 changes by 0.07 on a coarser mesh of k-points.", "At Ga3, Vzz = +1.13 along b and η = 0.83, so ⁶⁹Ga has C_Q = 4.67 MHz and its NQR line at 2.59 MHz.", "Vzz at other sites: Ni +3.98 (with η = 0.82, so of unsure sign), Rh1 +1.10 (with η = 0.97, so of unsure sign), Rh2 −1.46. Vzz at Ni and Rh1 is unsure, since it changes much with the k-points.", "At another element's site that isn't called unsure, a coarser mesh of k-points may change the gradient by up to a quarter, or by 0.04 × 10²¹ V/m² where it is small."]}, "run_times": {"this_property": ["r²SCAN single point with electric field gradients, 2 runs (24 atoms, spin-polarised): 2.3 min (270 k-points) and 3.8 min (576 k-points) on 16 vCPUs (AMD EPYC).", "r²SCAN single point (24 atoms, 270 k-points, spin-polarised): 3.1 min on 16 vCPUs (AMD EPYC).", "Together these used 2.4 vCPU-hours."]}}